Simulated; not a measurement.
{"formula": "C6H8BKN4", "space_group": "Cmc2_1", "property": "band gap under pressure", "method": {"name": "r²SCAN+rVV10, from cells of slightly less and more volume with the shape and atoms relaxed, at 0 K", "program": "dft", "known_error": "In our tests of r²SCAN on nine mostly stiff crystals without moments, the gap's dE/d ln V was on average 1.0 eV from the measured one and its dE/dP 7 meV per GPa, though a soft crystal's error per GPa can be many times that."}, "notes": ["Its molecules, chains or layers are only weakly bound to one another, so the modulus, and any slope per GPa, is rough.", "The remaining notes are on the crystal's structure and ground state.", "The gap in r²SCAN+rVV10 is typically 20 to 30% too narrow, by our tests."], "structure": {"cell": {"a": 16.844, "b": 5.745, "c": 8.62}, "sites": [["K", "4a", 0, 0.0418, -0.0046], ["B", "4a", 0, 0.4872, 0.2285], ["C", "8b", 0.1271, 0.434, 0.8969], ["C", "8b", 0.161, 0.1023, 0.7881], ["C", "8b", 0.1828, 0.2571, 0.9065], ["N", "8b", 0.0759, 0.3821, 0.7812], ["N", "8b", 0.0966, 0.1778, 0.7126], ["H", "4a", 0, 0.2953, 0.2868], ["H", "4a", 0, 0.4811, 0.0885], ["H", "8b", 0.12, 0.4101, 0.4655], ["H", "8b", 0.189, 0.059, 0.2539], ["H", "8b", 0.2322, 0.2453, 0.9856]], "relaxed_in": "r²SCAN+rVV10", "starting_structure": "a measured one from the Crystallography Open Database"}, "values": {"gap_slope_with_pressure_meV_per_GPa": -125, "gap_slope_with_log_volume_eV": 1.46, "least_direct_gap_slope_with_log_volume_eV": 1.44, "hydrostatic_bulk_modulus_GPa": 11.7}, "ground_state": {"method": "r²SCAN+rVV10", "program": "dft", "energy_above_hull_meV_per_atom": 253, "band_gap_eV": 4.9, "magnetic_order": "none"}, "notes_on_the_results": {"notes": ["With 2% less and more volume (steps of 0.02 in ln V), and the shape and atoms relaxed, the pressure changes by +0.25 and −0.22 GPa, which is a bulk modulus of 11.7 GPa. Each 1% of volume changes a by 0.43%, b by 0.32% and c by 0.25%.", "The r²SCAN+rVV10 gap changes by −30 meV when squeezed and by +29 meV when stretched, so dE/d ln V is 1.46 eV and dE/dP is −125.1 meV per GPa.", "The least direct gap changes by −30 meV when squeezed and by +28 meV when stretched, so its dE/d ln V is 1.44 eV and its dE/dP is −123.2 meV per GPa.", "The remaining notes are on the crystal's structure and ground state.", "Its volume ends 5% smaller than in the measured structure from which it began. The calculation leaves out thermal and zero-point expansion."]}, "run_times": {"this_property": ["r²SCAN+rVV10 relaxation in a fixed cell, 6 runs (40 atoms, 120 k-points): from 18 s (1 step) to 62 s (8 steps) on 16 vCPUs (AMD EPYC), summing to 4.3 min.", "r²SCAN+rVV10 single point with band energies, 3 runs (40 atoms, 24 k-points, bands at 17 k-points): 12 to 13 s each on 16 vCPUs (AMD EPYC), summing to 37 s.", "Together these used 78 vCPU-minutes."]}}